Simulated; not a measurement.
{"formula": "Sr4Ru4O11", "space_group": "Pm", "property": "Mössbauer parameters", "of": {"nucleus": "99Ru"}, "method": {"name": "r²SCAN", "program": "dft", "known_error": "In our tests its isomer shifts missed 11 measured ones by 0.06 mm/s on average, of a range of 1.9."}, "notes": ["The parameters are for atoms at rest. Velocities are for the γ ray of 89.4 keV. The coupling is eQVzz, for the excited level's tabulated quadrupole moment Q of +231 mb (Stone, IAEA, INDC(NDS)-0833, 2021). A site's number counts its element's sites in the structure's order.", "The hyperfine field rests on the calculated magnetic order, leaves out its orbital and dipolar parts, which can be as large, and isn't given as a value. In our tests on two oxides, with parallel spins, it was 0.9 and 2.9 times the measured one.", "The isomer shift is against Ru metal, from the density at the nucleus by a straight line that is fitted to the measured shifts of 11 sites. Four of those are complex ions, which we calculated in salts of our own choice. We haven't compared this nucleus's calculated couplings with measured ones.", "The gradients are those of the magnetic state, whose order, uneven filling of the orbitals or slight distortion can give a site a gradient or an asymmetry that the structure's symmetry forbids.", "The gradient at Ru depends on how its open d shell is filled, which spin–orbit coupling, left out here, can change. In our tests on four salts of Fe with nearly degenerate d orbitals, the splittings were mostly 1.6 to 3 times too large.", "The remaining notes are on the crystal's structure and ground state.", "Without a U, r²SCAN can turn an insulating oxide or halide with moments into a metal.", "r²SCAN can give a metal moments that are too large, or that the real one lacks, and can choose the wrong order."], "caution": "The crystal's structure or ground state is in some doubt; see the notes after the results.", "values": {"sites": {"Ru1": {"isomer_shift_mm_per_s": -0.4, "quadrupole_coupling_mm_per_s": -0.19, "Vzz_1e21_V_per_m2": -2.48, "asymmetry": 0.61, "Vzz_axis": "at 41° to its shortest bond (to O)", "contact_hyperfine_field_T": null}, "Ru2": {"isomer_shift_mm_per_s": -0.36, "quadrupole_coupling_mm_per_s": 0.24, "Vzz_1e21_V_per_m2": 3.15, "asymmetry": 0.44, "Vzz_axis": "at 73° to its shortest bond (to O)", "contact_hyperfine_field_T": null}}, "mean_isomer_shift_mm_per_s": -0.38}, "structure": {"cell": {"a": 5.55, "b": 7.868, "c": 5.564, "beta": 90.17}, "sites": [["Sr", "1a", 0, 0, 0], ["Sr", "1a", 0.5003, 0, 0.4877], ["Sr", "1b", 0.0438, 0.5, 0.9835], ["Sr", "1b", 0.5416, 0.5, 0.4821], ["Ru", "2c", 0.0206, 0.2531, 0.4913], ["Ru", "2c", 0.5211, 0.2559, 0.9883], ["O", "1a", 0.0295, 0, 0.5505], ["O", "1a", 0.5175, 0, 0.9432], ["O", "1b", 0.0088, 0.5, 0.4276], ["O", "2c", 0.2438, 0.2343, 0.2113], ["O", "2c", 0.3006, 0.2892, 0.7154], ["O", "2c", 0.7401, 0.2287, 0.2684], ["O", "2c", 0.7939, 0.2843, 0.7699]], "relaxed_in": "r²SCAN", "starting_structure": "a calculated one from the Open Quantum Materials Database"}, "ground_state": {"method": "r²SCAN", "program": "dft", "energy_above_hull_meV_per_atom": 103, "magnetic_order": "ferromagnetic"}, "notes_on_the_results": {"notes": ["At Ru1, a coarser mesh of k-points changes the quadrupole coupling by 0.02 mm/s.", "At Ru1 the calculation gives a contact hyperfine field of −28.1 T, counted as positive along the crystal's net spin moment.", "At Ru2 the calculation gives a contact hyperfine field of −33.2 T, counted as positive along the crystal's net spin moment.", "By Löwdin's projections, Ru1's d orbitals hold 6.31 electrons, and dxy + dx²−y² − (dxz + dyz)/2 − dz² is −0.08, with z along the axis of Vzz; Ru2's d orbitals hold 6.39 electrons, and dxy + dx²−y² − (dxz + dyz)/2 − dz² is −0.36, with z along the axis of Vzz. These counts move charge from anions to cations, so they compare only between sites with like neighbours, and to about 0.03 electron. A positive imbalance makes Vzz more positive, but uneven p orbitals, which aren't counted, often outweigh it.", "The remaining notes are on the crystal's structure and ground state.", "Another structure of this formula, one built by analogy with a form of Sr₄Fe₄O₁₁, in space group Cmmm, lies 14 meV per atom below the crystal.", "The ground state leaves out spin–orbit coupling, which is strong on Ru, and can change or remove the moments, and with them the order and any gap."]}, "run_times": {"this_property": ["r²SCAN single point with electric field gradients, 2 runs (19 atoms, spin-polarised): 2.0 min (400 k-points) and 3.5 min (768 k-points) on 16 vCPUs (AMD EPYC).", "r²SCAN single point (19 atoms, 432 k-points, spin-polarised): 3.2 min on 16 vCPUs (AMD EPYC).", "Together these used 2.3 vCPU-hours."]}}